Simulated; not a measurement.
{"formula": "Sr6ScCr(BO3)6", "space_group": "R-3", "property": "refractive index and optical absorption", "method": {"name": "r²SCAN+U by independent particles, moved to HSE06's gap, without excitons, local fields, phonons or spin–orbit coupling", "program": "dft", "known_error": "We have no test on magnets, and in our tests on 54 other crystals with direct gaps over 1.2 eV, it missed the refractive index measured below the gap by 3% on average."}, "notes": ["In a magnet one shift for all transitions is crude, and those within an ion's own shell, which colour many such crystals, are missing.", "The onsets share the error of HSE06's gap. In our tests on 44 magnetic insulators of 3d metals, HSE06 missed the measured gap, mostly an edge of absorption, by 0.7 eV on average, and was usually too wide.", "The remaining notes are on the crystal's structure and ground state.", "In our tests on oxides, the gap in r²SCAN with a U missed measured ones by 0.5 eV on average, and was about as often too wide as too narrow.", "r²SCAN+U can choose the wrong magnetic order, or give one to a crystal that really has none."], "caution": "The crystal's structure or ground state is in some doubt; see the notes after the results.", "structure": {"cell": {"a": 12.069, "c": 9.062}, "sites": [["Sr", "18f", 0.0409, 0.4722, 0.3053], ["Sc", "3a", 0, 0, 0], ["Cr", "3b", 0, 0, 0.5], ["B", "18f", 0.0559, 0.1887, 0.2361], ["O", "18f", 0.0093, 0.2644, 0.1874], ["O", "18f", 0.0294, 0.8767, 0.1425], ["O", "18f", 0.0463, 0.1575, 0.3846]], "relaxed_in": "r²SCAN+U (U = 1 eV on Cr)", "starting_structure": "a calculated one from the Materials Cloud three-dimensional crystals database, as copied in the data set Massive Atomic Diversity"}, "values": {"refractive_index_at_long_wavelengths": 1.74, "electronic_permittivity": 3.03, "refractive_index_at_589_nm": 1.76, "refractive_index_at_589_nm_by_polarisation": {"across c": 1.75, "along c": 1.77}, "birefringence_at_long_wavelengths": 0.019, "birefringence_at_589_nm": 0.021, "abbe_number": 59, "onset_of_direct_absorption_at_1_per_μm_eV": 6.01, "onset_above_band_gap_eV": 0.59, "onset_of_direct_absorption_at_10_per_μm_eV": 6.11, "direct_absorption_at_589_nm_per_μm": 0, "efficiency_of_an_ideal_solar_cell_0.5_μm_thick_by_direct_absorption_percent": 0.0}, "ground_state": {"method": "r²SCAN+U", "program": "dft", "energy_above_hull_meV_per_atom": 0, "magnetic_order": "ferromagnetic", "kind_of_order_is_decided_in_this_method": false}, "notes_on_the_results": {"notes": ["Every transition is moved up by 1.54 eV, which makes the least direct gap 5.44 eV, as in HSE06. That is also its band gap, to within 0.02 eV.", "The transition across r²SCAN+U's least direct gap, at Γ, is forbidden or nearly so: its Kane energy 2|p|²/m is under 0.01 eV. The first transition at that point whose mean Kane energy is 1 eV or more lies 1.59 eV higher.", "Direct absorption that is under 1 per μm, but can still matter in a thick piece, begins at the least direct gap of 5.44 eV.", "Up to 12 eV, the mean ε₂, smoothed, has peaks of 0.75 at 6.2 eV, 1.7 at 8.2 eV and 3.9 at 11.3 eV.", "The remaining notes are on the crystal's structure and ground state.", "The magnetic order is undecided, since the lowest states are too close to rank with confidence. The spins lie 7.6 Å or more apart and hardly couple, so they would be paramagnetic at all but the lowest temperatures."]}, "run_times": {"this_property": ["HSE06 single point with band energies (32 atoms, 3×3×3 k-mesh, bands at 1 k-point, spin-polarised): 48 s on 16 vCPUs (AMD EPYC).", "r²SCAN+U single point with independent-particle optics, 2 runs (32 atoms, 128 k-points, spin-polarised): 45 s (1 k-point for the optics, 92 empty bands) and 31 min (127 empty bands) on 16 vCPUs (AMD EPYC).", "Together these used 8.6 vCPU-hours."]}}